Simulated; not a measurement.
{"formula": "TlGdSeS", "space_group": "R3m", "property": "magnetic ordering temperature, exchange couplings and magnons", "method": {"name": "r²SCAN+rVV10 fit to collinear orders' energies, with a classical Monte Carlo", "program": "The DFT code and UppASD 6.0.2", "known_error": "Our tests had too few crystals with such spins to give its error."}, "notes": ["These values belong to the calculated collinear order, which may well not be the real one, and another order would have others.", "The couplings are from the energies of collinear orders, with the relaxed crystal held. 14 runs were made, in cells of up to 16 atoms. The k-meshes have 24 to 49 points.", "The model leaves out anisotropy, which can hold a collinear order against a small gain.", "The Curie–Weiss temperature is much rougher than an ordering temperature, and can have the wrong sign where couplings compete.", "A coupling's neighbours are the number of such pairs that an atom of its first site has, on average.", "With the same couplings, quantum spins S would have mean-field and Curie–Weiss temperatures (S + 1)/S times as large as these classical ones.", "The model leaves out the spins' dipolar energy, which matters where they order at a few kelvin.", "The values leave out spin–orbit coupling.", "The remaining notes are on the crystal's structure and ground state.", "The gap in r²SCAN+rVV10 is typically 20 to 30% too narrow, by our tests.", "r²SCAN+rVV10 can choose the wrong magnetic order, or give one to a crystal that really has none."], "caution": "Some of these results are doubtful; see the notes after them.", "values": {"neel_temperature_K": null, "mean_field_temperature_K": null, "curie_weiss_temperature_K": -16, "model_keeps_the_order": false, "magnon_bandwidth_meV": null, "mean_spins_with_what_they_induce_μB": {"Gd": 7.0}, "chief_couplings": [{"pair": "Gd–Gd", "distance_Å": 4.11, "neighbours": 6, "spins": "67% opposed", "J_meV": -0.64}, {"pair": "Gd–Gd", "distance_Å": 7.93, "neighbours": 6, "spins": "33% opposed", "J_meV": -0.06}]}, "structure": {"cell": {"a": 4.11, "c": 22.699}, "sites": [["Tl", "3a", 0, 0, 0], ["Gd", "3a", 0, 0, 0.4964], ["Se", "3a", 0, 0, 0.2364], ["S", "3a", 0, 0, 0.7668]], "relaxed_in": "r²SCAN+rVV10", "starting_structure": "a calculated one from the Open Quantum Materials Database"}, "ground_state": {"method": "r²SCAN+rVV10", "program": "dft", "energy_above_hull_meV_per_atom": 2, "magnetic_order": "antiferromagnetic"}, "notes_on_the_results": {"notes": ["They are fitted to E = −Σ J e·e over pairs of unit vectors, so a positive J favours parallel spins. There are 4 couplings, out to 8.2 Å, which take in those of longer bonds. Of the couplings, 2 are too small to tell from none, and taken as none. The fit misses the energies by 0.08 meV per spin, where those energies span 2.9 meV per spin. So large a misfit could hide weak couplings that matter, so the results are rough.", "All of one atom's couplings add up to: Gd +1.17 meV. In such a sum each counts as positive where it favours this order. In the model, parallel spins lie 2.7 meV per spin above this order, with the structure held.", "Cooled in UppASD, the model ends in a spiral or canted state, 0.38 meV per spin below this order. That gain is 39.2% of the cooled state's energy. In that state the Gd–Gd pairs at 4.11 Å that are parallel in this order have a mean cosine of −0.50, and the Gd–Gd pairs at 4.11 Å that are opposed in this order have a mean cosine of −0.50.", "In a classical Monte Carlo (UppASD) the cooled state orders at 2.4 K, against 7.5 K in mean field. Since that state isn't the collinear order that was calculated, neither of its temperatures is given as a value. In one direction its order has next to no stiffness, since its layers or chains are hardly coupled or since couplings cancel, and a lone layer or chain of such spins never quite orders. So the Monte Carlo's figure is only an estimate: the temperature at which the order spreads across the finite sample that was simulated, or across one of its layers. Whether and where the real crystal orders would depend on its anisotropy and on quantum fluctuations, which are left out."]}, "run_times": {"this_property": ["r²SCAN+rVV10 single point, 6 runs (8 atoms, spin-polarised): from 15 s (49 k-points) to 28 s (48 k-points) on 4 vCPUs (Intel Xeon), summing to 1.9 min.", "r²SCAN+rVV10 single point, 8 runs (16 atoms, 24 k-points, spin-polarised): 9 to 25 s each on 16 vCPUs, summing to 1.7 min.", "UppASD, classical Heisenberg Monte Carlo temperature scan with the model's ground state (2 spins and 12 couplings per cell, supercells of some thousands of spins): 1.7 min on 16 vCPUs (AMD EPYC).", "Together these used 61 vCPU-minutes."]}}